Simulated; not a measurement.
{"formula": "Co6Si2B", "space_group": "P-62m", "property": "surface energy and work function", "of": {"face": "(0 0 0 1)", "termination": "half a plane of Co3B, with Co3Si2 at 1.35 Å beneath it as cut"}, "method": {"name": "r²SCAN on a slab", "program": "dft", "known_error": "In our r²SCAN tests on four faces of Fe and Ni, work functions were 0.25 to 1.0 eV too low, and Fe's mean surface energy matched measurement; other magnets' are untested."}, "notes": ["The slab was started in the crystal's magnetic order, and no other was tried at the face.", "The surface stress is rough: in our test on one face of a metal, it went from 0.8 to 1.9 N/m with the mesh and the thickness.", "The moments are sizes, for each element's outermost atoms, however deep those lie. Each is within a sphere whose radius is about 0.4 of its atom's shortest bond, so a change in that bond at the face changes the value by that alone.", "The cut leaves half of one plane on each side, and a face that ends in a whole plane can have very different values.", "The slab is bare and stoichiometric. A learned potential (PET-OMat) chose its cut and starting positions, from which r²SCAN relaxed it. A reconstruction may have been missed, and no other thickness was tried.", "The remaining notes are on the crystal's structure and ground state.", "r²SCAN puts the magnetic metals Cr, Fe and Co too low in energy beside many of their compounds, so one that has been made can seem unstable, most of all where that element is among its competing phases.", "r²SCAN can give a metal moments that are too large, or that the real one lacks, and can choose the wrong order."], "caution": "The crystal's structure or ground state is in some doubt; see the notes after the results.", "structure": {"cell": {"a": 6.212, "c": 2.705}, "sites": [["Co", "3f", 0.244, 0, 0], ["Co", "3g", 0.6073, 0, 0.5], ["Si", "2c", "1/3", "2/3", 0], ["B", "1b", 0, 0, 0.5]], "relaxed_in": "r²SCAN", "starting_structure": "a calculated one from the Alexandria database", "slab": {"atoms": 72, "thickness_A": 10.8, "surface_cell": {"a": 6.13, "b": 10.9, "gamma": 90.0}}}, "values": {"surface_energy_J_per_m2": 2.51, "work_function_eV": 4.33, "tensile_surface_stress_averaged_over_directions_N_per_m": 2.4, "outer_atoms_move_out_from_slab_middle_A": {"Co": -0.17, "B": -0.19}, "moment_within_spheres_of_topmost_atoms_μB": {"Co": 1.63}, "their_moment_within_spheres_in_the_crystal_μB": {"Co": {"least": 1.12, "greatest": 1.47}}}, "ground_state": {"method": "r²SCAN", "program": "dft", "energy_above_hull_meV_per_atom": 44, "magnetic_order": "antiferromagnetic"}, "notes_on_the_results": {"notes": ["The cut breaks 44.9 Co–Co (2.48 to 2.71 Å), 18.0 Co–Si (2.32 to 2.38 Å) and 9.0 Co–B (2.02 to 2.05 Å) bonds per nm², for the two new faces together.", "Another cut of this face gives 2.52 J/m², as the mean of its two sides.", "The remaining notes are on the crystal's structure and ground state.", "In its magnetic order, a distortion strains the crystal by up to 1.3% and shifts atoms by up to 0.09 Å, which is averaged out in the structure that is given."]}, "run_times": {"this_property": ["The learned potential PET-OMat, first guess at the structure, which DFT may not use (18 atoms): 18 s on 4 vCPUs (AMD EPYC).", "The learned potential PET-OMat, screening and relaxations of candidate slabs, 5 runs: from 49 s to 2.4 min (both of those: at most 96 atoms, 1 face) on 16 vCPUs, summing to 7.2 min.", "r²SCAN relaxation in a fixed cell, 4 runs (spin-polarised, cell with vacuum): from 69 s (18 atoms, 84 k-points, 6 steps) to 7.8 min (72 atoms, 24 k-points, 7 steps) on 16 vCPUs (AMD EPYC), summing to 17 min.", "r²SCAN single point, 5 runs (spin-polarised): from 58 s (18 atoms, 1,080 k-points) to 6.4 min (72 atoms, 45 k-points, cell with vacuum) on 16 vCPUs (AMD EPYC), summing to 13 min.", "r²SCAN single point, 2 runs (18 atoms, spin-polarised): 5 s (1,100 k-points) and 5 s (1,080 k-points) on one H100 GPU.", "Together these used 10 vCPU-hours and 10 s of an H100.", "These runs were for 4 cuts of its faces together."]}}